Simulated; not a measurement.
{"step": "CH3I* → CH3* + I*", "face": "PtSi(011)", "about": "Part of a network of reactions for the thermal atomic layer deposition of PtSi on itself. The slab was cut from the crystal at rev-vdW-DF2's lattice (a = 5.657, b = 3.626, c = 5.967 Å), and is 8.2 Å thick, with its lowest 50% of atoms held and Si outermost. In rev-vdW-DF2 it had the lowest surface energy of 37 endings of 9 low-index faces that aren't polar, each in its smallest cell, at chemical potentials midway between those of the film's equilibria with its two neighbouring solids. In rev-vdW-DF2's tests of this slab with Cl, CO and an adatom, a finer k-mesh than the energies' moved an energy of adsorption by up to 0.02 eV (1.4%), and more held layers by 0.11 eV (9.7%), where the percentages are of those energies' mean size.", "method": "Plane-wave PAW DFT in our DFT code. rev-vdW-DF2 made the structures and vibrations, from starts that learned potentials proposed, and r²SCAN+rVV10, optB88-vdW and RPBE are single points on those structures. optB88-vdW is close kin to rev-vdW-DF2, so their agreement shows little, and RPBE has no dispersion, so it binds large fragments too weakly. A star marks what is adsorbed. Each fragment is alone in its cell on a clean face, where a film that grows is crowded and rough. Energies are electronic, with no zero-point energy unless they say so. The slab is Pt48Si48, with its lowest 48 atoms held, in a cell of 1.58 nm² by 25 Å, with a dipole correction. Its k-mesh is 2×2 shifted for structures and 2×2 shifted for energies, which are extrapolated from a Gaussian smearing of 0.2 eV. Each energy had a search for lower electronic states. rev-vdW-DF2's also tested for a magnet, and the other methods have spin only where it found one. Wavenumbers are with the slab held still, so by the reduced mass the stretch of a bond to one of its atoms is too low, by up to about half where that atom is much the lighter. Reactants and products are each at their lowest found, and apart, from runs that aren't among those timed here. Free molecules and solids were relaxed in rev-vdW-DF2 too, in cells and meshes of their own, and each method has one cutoff for them and the slab. Atoms count as bonded within 1.22 times the sum of their covalent radii plus 0.1 Å, and hollows of different stacking aren't told apart.", "search": "The learned potential PET-MAD began 18 scans and 40 guesses with the bonds half made, and refined the lowest, which it also tried at 24 other places. Another learned potential climbed from 32 copies of the lowest tops. DFT tried 3 of the lowest paths, and a lower one may exist. Moves between sites and conformers are taken to be faster than the step. One calculator jumped between all these structures, which is the likely cause of any warning on its trajectory's energy.", "known_errors": ["Against 15 barriers of small molecules on Ru, Rh, Ir and NiAl, derived from measurements (three are those of functionals that match molecular beams, one of them RPBE), the mean absolute error was 0.41 eV (46% of the mean size) in rev-vdW-DF2, 0.50 (55%) in r²SCAN+rVV10, 0.35 (39%) in optB88-vdW and 0.16 (18%) in RPBE. On average rev-vdW-DF2 put the 7 from the gas 0.56 eV (77%) too low, the 5 splittings on the surface 0.29 eV (31%) too low and the 3 recombinations 0.28 eV (22%) too high. In rev-vdW-DF2, 29 differences between them of over 0.2 eV (0.87 on average) were 58% off, and 86% had the right sign. So rev-vdW-DF2 missed our pass mark (0.2 eV and 25%, with differences under 50% off and 85% right in sign). RPBE met it. Trends between faces are barely tested. No measured case had a halogen, a precursor or a large ligand, or was on Mo or a silicide.", "A random 162 steps were searched again on PET-MAD alone, about three times as hard and from another seed. In rev-vdW-DF2 its top was over 0.1 eV lower (about 14% of a typical barrier) in 24, and that much higher in 11. Only 10 of the lower ones were converged saddles that lead to the products, and those were at most 0.5 eV lower.", "As a test of the program alone, VASP made r²SCAN+rVV10 single points on the same structures for 1099 steps of smaller fragments without spin. Its barriers differed from our DFT code's by a mean 0.004 eV (0.6% of their mean size), and by at most 0.03."], "outcome": "The top is a saddle that was converged on DFT's forces, with a negative curvature along its mode. DFT relaxations from its two sides gave the structures before and after it. Those could stop at 0.05 eV/Å, so either may be a shelf and no true minimum.", "top_above_the_reactants_eV": {"rev-vdW-DF2": 0.42, "r²SCAN+rVV10": 0.45, "optB88-vdW": 0.4, "RPBE": 0.56, "range": "0.16 eV, 35% of their mean size (0.05 eV without RPBE)"}, "top_above_the_free_molecule_eV": {"rev-vdW-DF2": -0.12, "r²SCAN+rVV10": -0.21, "optB88-vdW": -0.17, "RPBE": 0.58, "range": "0.79 eV, 293% of their mean size (0.09 eV without RPBE)", "signs": "differ, but only by RPBE's"}, "reaction_energy_eV": {"rev-vdW-DF2": -2.28, "r²SCAN+rVV10": -2.6, "optB88-vdW": -2.28, "RPBE": -2.31, "range": "0.32 eV, 14% of their mean size (0.32 eV without RPBE)", "signs": "agree"}, "rates": {"about": "By transition-state theory, at kT/h over the highest in free energy of the top and the two sides, with no tunnelling, diffusion or count of equivalent paths. Where two fragments meet, a constant is per site, and is to be multiplied by both coverages. The adsorbate's atoms vibrate harmonically on a rigid slab, with imaginary modes and those under 50 cm⁻¹ raised to that, which understates the entropy of what is loosely bound.", "°C": [200, 300, 400], "forward": {"rev-vdW-DF2_zero_point_change_to_the_top_eV": -0.05, "rev-vdW-DF2_prefactor_over_the_top_at_300_°C_per_s": "8.4e+11", "log10_rate_constant_per_s": {"rev-vdW-DF2": [7.9, 8.6, 9.1], "r²SCAN+rVV10": [7.6, 8.4, 8.9], "optB88-vdW": [8.1, 8.8, 9.3], "RPBE": [6.4, 7.4, 8.1], "range": [1.7, 1.4, 1.2], "range_without_RPBE": [0.5, 0.4, 0.4]}}, "backward": {"rev-vdW-DF2_zero_point_change_to_the_top_eV": -0.04, "rev-vdW-DF2_prefactor_over_the_top_at_300_°C_per_s": "8.2e+12", "log10_rate_constant_per_s": {"rev-vdW-DF2": [-15.6, -10.6, -7.0], "r²SCAN+rVV10": [-19.2, -13.6, -9.6], "optB88-vdW": [-15.3, -10.4, -6.9], "RPBE": [-17.4, -12.1, -8.3], "range": [3.9, 3.2, 2.7], "range_without_RPBE": [3.9, 3.2, 2.7]}}, "from_the_gas": {"about": "Of an ideal gas that is trapped at every collision, and then either leaves or takes this step, on 15 sites a nm².", "collisions_per_site_and_s_at_10_Pa": [6800.0, 6200.0, 5700.0], "log10_chance_per_collision": {"rev-vdW-DF2": [-1.8, -1.9, -1.9], "r²SCAN+rVV10": [-0.9, -1.1, -1.2], "optB88-vdW": [-1.3, -1.4, -1.5], "RPBE": [-9.3, -8.0, -7.1], "range": [8.4, 6.9, 5.9], "range_without_RPBE": [0.9, 0.8, 0.7]}}}, "in_rev-vdW-DF2": {"apart": {"CH3I*": "I to 1 Si", "CH3*": "C to 1 Si", "I*": "I to 1 Si"}, "along_the_path": {"before": {"eV_against_the_top_on_the_structures_mesh": -0.41, "parting_C1–I5_Å": 2.16, "bonded": "I to 1 Si"}, "top": {"eV_against_the_top_on_the_structures_mesh": 0.0, "parting_C1–I5_Å": 2.58, "bonded": "I to 1 Si"}, "after": {"eV_against_the_top_on_the_structures_mesh": -2.71, "parting_C1–I5_Å": 5.14, "bonded": "C to 1 Si; I to 1 Si"}}, "at_the_top": {"bonds_to_the_slab_Å": {"I5–Si(s)": [2.65]}, "own_bonds_Å": {"C1–H2": 1.08, "C1–H3": 1.09, "C1–H4": 1.09, "C1–I5": 2.58}, "bader_charge_e": -0.06, "bader_charges_e": {"C1": -0.14, "H2": 0.08, "H3": 0.07, "H4": 0.08, "I5": -0.15}, "work_function_eV": {"clean": 5.07, "with_it": 4.72}, "largest_move_of_a_slab_atom_Å": 0.11, "wavenumbers_cm-1": "312i 33 43 90 138 162 171 668 770 882 1330 1353 2993 3171 3202", "structure_Å": "C1 0.00 0.00 2.03; H2 -0.13 0.96 1.55; H3 -0.36 -0.13 3.05; H4 0.15 -0.89 1.42; I5 2.53 0.42 2.32; Si(s) 3.60 0.31 -0.10"}}, "notes": ["No barrier was sought between the gas and its adsorbed state."], "run_times": ["a search for a fragment's poses with the learned potential PET-MAD (101 atoms): 252 s on 16 vCPUs (Intel Xeon).", "a search for a step's saddles with the learned potential PET-MAD (101 atoms): 865 s on 16 vCPUs (Intel Xeon).", "rev-vdW-DF2 search for a saddle and its ends in our DFT code, with the learned potential PET-MAD choosing the steps (101 atoms): 961 s on 16 vCPUs (AMD EPYC).", "rev-vdW-DF2 relaxation of a slab in our DFT code (96 atoms): 43 s on 16 vCPUs (AMD EPYC).", "rev-vdW-DF2 single point on a slab in our DFT code, with a search for lower electronic states, 3 runs (96 to 101 atoms): 25 to 430 s each on 16 vCPUs (AMD EPYC, Intel Xeon).", "r²SCAN+rVV10 single point on a slab in our DFT code, with a search for lower electronic states, 2 runs (96 to 101 atoms): 137 to 245 s each on 16 vCPUs (AMD EPYC, Intel Xeon).", "optB88-vdW single point on a slab in our DFT code, with a search for lower electronic states, 2 runs (96 to 101 atoms): 42 to 51 s each on 16 vCPUs (AMD EPYC).", "RPBE single point on a slab in our DFT code, with a search for lower electronic states, 2 runs (96 to 101 atoms): 25 to 40 s each on 16 vCPUs (AMD EPYC).", "searches for saddles and their ends with a learned potential, and not DFT (101 atoms): 20 s on one shared H100.", "rev-vdW-DF2 force constants of an adsorbate by finite differences in our DFT code (101 atoms): 912 s on 16 vCPUs (Intel Xeon)."]}